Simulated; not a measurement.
{"material": "amorphous Ti₀.₇Sc₀.₃O₁.₈₅ on GaN", "family": "amorphous insulators on GaN and silicon carbide", "design": {"channel": "GaN", "host": "Ti", "guest": "Sc", "share": 0.3, "nitrogen": 0}, "what": "one periodic stack of amorphous Ti₀.₇Sc₀.₃O₁.₈₅ and GaN(0001), with two interfaces", "formula": "Ga120Sc12Ti28H18N120O83", "method": "Quenched from the melt with the learned potential PET-MAD, and partly relaxed in r²SCAN with the channel's inner planes held. The barriers use this stack's line-up, HSE06 edges for the channel, and dielectric-dependent PBE0 edges for the vibrating glass. The channel is two mirrored halves, whose backs are capped with hydrogen and face each other across a gap.", "check_against_measurements": {"summary": "Barriers for holes were compared with 18 photoemission values from three groups, mostly of simple oxides on GaN. A change of insulator within one group's values was 0.63 eV off, against 1.03 eV for predicting no change, but among the metal oxides alone it was hardly better than predicting no change. Barriers for electrons failed the same check (1.6 eV off, no better than no change), and oxynitrides, the interface's own dipole and the other properties are unchecked.", "properties": {"barrier for holes": {"bar": "missed, with an error in a change of 0.63 eV, where 0.5 was allowed and predicting no change gives 1.03", "least_change_taken_as_resolved": "0.65 eV"}}, "failed": {"barrier for electrons": "an error in a change of 1.63 eV, against a bar of 0.50 and 1.60 for predicting no change"}}, "known_limit": "Against 12 measured cases on GaN and SiC, ten of this method's conduction edges were within about 0.8 eV, as often high as low. MgO's was about 3 eV too low, and that of an oxide of Al and Ti 1.5 eV too high. So a change in the barrier for electrons between insulators was no better than predicting none.", "caveats": ["By our own rule, a cell is partly crystallised if its cations' strongest Bragg peak is over half a perfect crystal's. Glassy ones have 0.15 to 0.4 of it, and some lie between.", "The hybrid's gaps of these glasses can miss those of real films by about 2 eV either way. Silica's is 9.9 eV against a measured 8.9 (Afanas'ev and Stesmans, 2000), and MgO's barriers on GaN are 2.3 eV for holes and 0.1 for electrons, against a measured 1.2 and 2.8 (Supardan and colleagues, 2019)."], "against_photoemission": "This very pair wasn't compared. In the check's TiO₂ on GaN, the insulator's conduction edge over the channel's valence edge is 0.53 eV above one group's measured value, and the barrier for holes is 0.34 eV above one group's measured value. This design may miss by another amount.", "quench_ps": 14.4, "partly_crystallised": false, "strongest_bragg_peak_of_the_cations": 0.338, "barriers_ev": {"electrons": 0.827, "holes": 0.899}, "r2scan_gap_at_one_k_point_ev": 2.236, "largest_force_left_ev_angstrom": 0.283, "structure_from_learned_potential": {"lattice_angstrom": [[9.567, 5.524, 0.0], [-9.567, 5.524, 0.0], [0.0, 0.0, 45.554]], "sites_fractional": [["Ga", 0.9961, 0.4959, 0.6162], ["Ga", 0.1609, 0.8304, 0.6147], ["Ga", 0.9909, 0.9947, 0.6127], ["Ga", 0.1623, 0.3322, 0.6147], ["Ga", 0.3279, 0.6679, 0.617], ["Ga", 0.3295, 0.1646, 0.6149], ["Ga", 0.4944, 0.4991, 0.6161], ["Ga", 0.6575, 0.8328, 0.6169], ["Ga", 0.4918, 0.9974, 0.6163], ["Ga", 0.6623, 0.3327, 0.6174], ["Ga", 0.824, 0.6611, 0.6155], ["Ga", 0.8326, 0.1672, 0.6163], ["N", 0.1605, 0.664, 0.6017], ["N", 0.3273, 0.9978, 0.6012], ["N", 0.1621, 0.1639, 0.6012], ["N", 0.3291, 0.5012, 0.6026], ["N", 0.4929, 0.8329, 0.6015], ["N", 0.4953, 0.3317, 0.6019], ["N", 0.6602, 0.6677, 0.602], ["N", 0.8247, 0.9977, 0.6018], ["N", 0.6621, 0.1649, 0.6037], ["N", 0.83, 0.4968, 0.6022], ["N", 0.9928, 0.8277, 0.6013], ["N", 0.997, 0.3324, 0.6008], ["Ga", 0.1661, 0.666, 0.559], ["Ga", 0.3329, 0.9996, 0.5586], ["Ga", 0.1667, 0.1667, 0.5585], ["Ga", 0.3332, 0.5008, 0.5593], ["Ga", 0.499, 0.8332, 0.5591], ["Ga", 0.4999, 0.3334, 0.5591], ["Ga", 0.6658, 0.6673, 0.5592], ["Ga", 0.8312, 0.9996, 0.5589], ["Ga", 0.666, 0.1666, 0.5598], ["Ga", 0.8333, 0.4994, 0.5593], ["Ga", 0.9992, 0.832, 0.5585], ["Ga", 0.9997, 0.3335, 0.5586], ["N", 0.0, 0.5, 0.5449], ["N", 0.1667, 0.8333, 0.5449], ["N", 0.0, 0.0, 0.5449], ["N", 0.1667, 0.3333, 0.5449], ["N", 0.3333, 0.6667, 0.5449], ["N", 0.3333, 0.1667, 0.5449], ["N", 0.5, 0.5, 0.5449], ["N", 0.6667, 0.8333, 0.5449], ["N", 0.5, 0.0, 0.5449], ["N", 0.6667, 0.3333, 0.5449], ["N", 0.8333, 0.6667, 0.5449], ["N", 0.8333, 0.1667, 0.5449], ["Ga", 0.0, 0.5, 0.5019], ["Ga", 0.1667, 0.8333, 0.5019], ["Ga", 0.0, 0.0, 0.5019], ["Ga", 0.1667, 0.3333, 0.5019], ["Ga", 0.3333, 0.6667, 0.5019], ["Ga", 0.3333, 0.1667, 0.5019], ["Ga", 0.5, 0.5, 0.5019], ["Ga", 0.6667, 0.8333, 0.5019], ["Ga", 0.5, 0.0, 0.5019], ["Ga", 0.6667, 0.3333, 0.5019], ["Ga", 0.8333, 0.6667, 0.5019], ["Ga", 0.8333, 0.1667, 0.5019], ["N", 0.1667, 0.6667, 0.4878], ["N", 0.3333, 1.0, 0.4878], ["N", 0.1667, 0.1667, 0.4878], ["N", 0.3333, 0.5, 0.4878], ["N", 0.5, 0.8333, 0.4878], ["N", 0.5, 0.3333, 0.4878], ["N", 0.6667, 0.6667, 0.4878], ["N", 0.8333, 1.0, 0.4878], ["N", 0.6667, 0.1667, 0.4878], ["N", 0.8333, 0.5, 0.4878], ["N", 0.0, 0.8333, 0.4878], ["N", 1.0, 0.3333, 0.4878], ["Ga", 0.1667, 0.6667, 0.4449], ["Ga", 0.3333, 1.0, 0.4449], ["Ga", 0.1667, 0.1667, 0.4449], ["Ga", 0.3333, 0.5, 0.4449], ["Ga", 0.5, 0.8333, 0.4449], ["Ga", 0.5, 0.3333, 0.4449], ["Ga", 0.6667, 0.6667, 0.4449], ["Ga", 0.8333, 1.0, 0.4449], ["Ga", 0.6667, 0.1667, 0.4449], ["Ga", 0.8333, 0.5, 0.4449], ["Ga", 0.0, 0.8333, 0.4449], ["Ga", 1.0, 0.3333, 0.4449], ["N", 0.0, 0.5, 0.4308], ["N", 0.1667, 0.8333, 0.4308], ["N", 0.0, 0.0, 0.4308], ["N", 0.1667, 0.3333, 0.4308], ["N", 0.3333, 0.6667, 0.4308], ["N", 0.3333, 0.1667, 0.4308], ["N", 0.5, 0.5, 0.4308], ["N", 0.6667, 0.8333, 0.4308], ["N", 0.5, 0.0, 0.4308], ["N", 0.6667, 0.3333, 0.4308], ["N", 0.8333, 0.6667, 0.4308], ["N", 0.8333, 0.1667, 0.4308], ["Ga", 0.0, 0.5, 0.3879], ["Ga", 0.1667, 0.8333, 0.3879], ["Ga", 0.0, 0.0, 0.3879], ["Ga", 0.1667, 0.3333, 0.3879], ["Ga", 0.3333, 0.6667, 0.3879], ["Ga", 0.3333, 0.1667, 0.3879], ["Ga", 0.5, 0.5, 0.3879], ["Ga", 0.6667, 0.8333, 0.3879], ["Ga", 0.5, 0.0, 0.3879], ["Ga", 0.6667, 0.3333, 0.3879], ["Ga", 0.8333, 0.6667, 0.3879], ["Ga", 0.8333, 0.1667, 0.3879], ["N", 0.1667, 0.6667, 0.3738], ["N", 0.3333, 1.0, 0.3738], ["N", 0.1667, 0.1667, 0.3738], ["N", 0.3333, 0.5, 0.3738], ["N", 0.5, 0.8333, 0.3738], ["N", 0.5, 0.3333, 0.3738], ["N", 0.6667, 0.6667, 0.3738], ["N", 0.8333, 1.0, 0.3738], ["N", 0.6667, 0.1667, 0.3738], ["N", 0.8333, 0.5, 0.3738], ["N", 0.0, 0.8333, 0.3738], ["N", 1.0, 0.3333, 0.3738], ["H", 0.3333, 1.0, 0.3514], ["H", 0.1667, 0.1667, 0.3514], ["H", 0.3333, 0.5, 0.3514], ["H", 0.5, 0.8333, 0.3514], ["H", 0.6667, 0.6667, 0.3514], ["H", 0.6667, 0.1667, 0.3514], ["H", 0.8333, 0.5, 0.3514], ["H", 0.0, 0.8333, 0.3514], ["H", 1.0, 0.3333, 0.3514], ["Ga", 0.0043, 0.4976, 0.9982], ["Ga", 0.1753, 0.8323, 0.9993], ["Ga", 0.001, 0.9986, 0.0017], ["Ga", 0.1717, 0.3339, 0.0051], ["Ga", 0.3373, 0.6684, 0.0029], ["Ga", 0.3311, 0.1656, 0.9982], ["Ga", 0.505, 0.5063, 0.9973], ["Ga", 0.6709, 0.8394, 0.0018], ["Ga", 0.5051, 0.0021, 0.0006], ["Ga", 0.6658, 0.3328, 0.9976], ["Ga", 0.8411, 0.6671, 0.9985], ["Ga", 0.84, 0.1716, 0.0009], ["N", 0.1675, 0.6643, 0.0145], ["N", 0.3365, 0.0024, 0.0135], ["N", 0.1686, 0.1633, 0.0151], ["N", 0.3416, 0.5035, 0.0149], ["N", 0.5035, 0.8371, 0.0157], ["N", 0.4986, 0.3352, 0.0121], ["N", 0.6737, 0.6701, 0.0127], ["N", 0.8391, 0.005, 0.0158], ["N", 0.6707, 0.1701, 0.0131], ["N", 0.835, 0.4966, 0.0127], ["N", 0.0069, 0.8326, 0.0131], ["N", 0.004, 0.3363, 0.0155], ["Ga", 0.1659, 0.6659, 0.0571], ["Ga", 0.3334, 0.0004, 0.0566], ["Ga", 0.1673, 0.1653, 0.0576], ["Ga", 0.3359, 0.5012, 0.0576], ["Ga", 0.5008, 0.8345, 0.0578], ["Ga", 0.4997, 0.3337, 0.0557], ["Ga", 0.6676, 0.6666, 0.0562], ["Ga", 0.8343, 0.0011, 0.0578], ["Ga", 0.6673, 0.1676, 0.0565], ["Ga", 0.8335, 0.499, 0.0559], ["Ga", 0.0008, 0.8325, 0.0565], ["Ga", 0.9997, 0.3342, 0.0576], ["N", 0.0, 0.5, 0.0711], ["N", 0.1667, 0.8333, 0.0711], ["N", 0.0, 0.0, 0.0711], ["N", 0.1667, 0.3333, 0.0711], ["N", 0.3333, 0.6667, 0.0711], ["N", 0.3333, 0.1667, 0.0711], ["N", 0.5, 0.5, 0.0711], ["N", 0.6667, 0.8333, 0.0711], ["N", 0.5, 0.0, 0.0711], ["N", 0.6667, 0.3333, 0.0711], ["N", 0.8333, 0.6667, 0.0711], ["N", 0.8333, 0.1667, 0.0711], ["Ga", 0.0, 0.5, 0.114], ["Ga", 0.1667, 0.8333, 0.114], ["Ga", 0.0, 0.0, 0.114], ["Ga", 0.1667, 0.3333, 0.114], ["Ga", 0.3333, 0.6667, 0.114], ["Ga", 0.3333, 0.1667, 0.114], ["Ga", 0.5, 0.5, 0.114], ["Ga", 0.6667, 0.8333, 0.114], ["Ga", 0.5, 0.0, 0.114], ["Ga", 0.6667, 0.3333, 0.114], ["Ga", 0.8333, 0.6667, 0.114], ["Ga", 0.8333, 0.1667, 0.114], ["N", 0.1667, 0.6667, 0.1281], ["N", 0.3333, 1.0, 0.1281], ["N", 0.1667, 0.1667, 0.1281], ["N", 0.3333, 0.5, 0.1281], ["N", 0.5, 0.8333, 0.1281], ["N", 0.5, 0.3333, 0.1281], ["N", 0.6667, 0.6667, 0.1281], ["N", 0.8333, 1.0, 0.1281], ["N", 0.6667, 0.1667, 0.1281], ["N", 0.8333, 0.5, 0.1281], ["N", 0.0, 0.8333, 0.1281], ["N", 1.0, 0.3333, 0.1281], ["Ga", 0.1667, 0.6667, 0.171], ["Ga", 0.3333, 1.0, 0.171], ["Ga", 0.1667, 0.1667, 0.171], ["Ga", 0.3333, 0.5, 0.171], ["Ga", 0.5, 0.8333, 0.171], ["Ga", 0.5, 0.3333, 0.171], ["Ga", 0.6667, 0.6667, 0.171], ["Ga", 0.8333, 1.0, 0.171], ["Ga", 0.6667, 0.1667, 0.171], ["Ga", 0.8333, 0.5, 0.171], ["Ga", 0.0, 0.8333, 0.171], ["Ga", 1.0, 0.3333, 0.171], ["N", 0.0, 0.5, 0.1851], ["N", 0.1667, 0.8333, 0.1851], ["N", 0.0, 0.0, 0.1851], ["N", 0.1667, 0.3333, 0.1851], ["N", 0.3333, 0.6667, 0.1851], ["N", 0.3333, 0.1667, 0.1851], ["N", 0.5, 0.5, 0.1851], ["N", 0.6667, 0.8333, 0.1851], ["N", 0.5, 0.0, 0.1851], ["N", 0.6667, 0.3333, 0.1851], ["N", 0.8333, 0.6667, 0.1851], ["N", 0.8333, 0.1667, 0.1851], ["Ga", 0.0, 0.5, 0.2281], ["Ga", 0.1667, 0.8333, 0.2281], ["Ga", 0.0, 0.0, 0.2281], ["Ga", 0.1667, 0.3333, 0.2281], ["Ga", 0.3333, 0.6667, 0.2281], ["Ga", 0.3333, 0.1667, 0.2281], ["Ga", 0.5, 0.5, 0.2281], ["Ga", 0.6667, 0.8333, 0.2281], ["Ga", 0.5, 0.0, 0.2281], ["Ga", 0.6667, 0.3333, 0.2281], ["Ga", 0.8333, 0.6667, 0.2281], ["Ga", 0.8333, 0.1667, 0.2281], ["N", 0.1667, 0.6667, 0.2421], ["N", 0.3333, 1.0, 0.2421], ["N", 0.1667, 0.1667, 0.2421], ["N", 0.3333, 0.5, 0.2421], ["N", 0.5, 0.8333, 0.2421], ["N", 0.5, 0.3333, 0.2421], ["N", 0.6667, 0.6667, 0.2421], ["N", 0.8333, 1.0, 0.2421], ["N", 0.6667, 0.1667, 0.2421], ["N", 0.8333, 0.5, 0.2421], ["N", 0.0, 0.8333, 0.2421], ["N", 1.0, 0.3333, 0.2421], ["H", 0.3333, 1.0, 0.2645], ["H", 0.1667, 0.1667, 0.2645], ["H", 0.3333, 0.5, 0.2645], ["H", 0.5, 0.8333, 0.2645], ["H", 0.6667, 0.6667, 0.2645], ["H", 0.6667, 0.1667, 0.2645], ["H", 0.8333, 0.5, 0.2645], ["H", 0.0, 0.8333, 0.2645], ["H", 1.0, 0.3333, 0.2645], ["Ti", 0.6309, 0.4817, 0.6763], ["O", 0.0205, 0.6846, 0.703], ["O", 0.8641, 0.5167, 0.9088], ["O", 0.5236, 0.3589, 0.7134], ["Ti", 0.3049, 0.9881, 0.6789], ["O", 0.2693, 0.2072, 0.7486], ["O", 0.6745, 0.6383, 0.7609], ["O", 0.5256, 0.3624, 0.9085], ["O", 0.5336, 0.9761, 0.8207], ["O", 0.3633, 0.7071, 0.8445], ["O", 0.0743, 0.8642, 0.9127], ["Sc", 0.9587, 0.8054, 0.6796], ["O", 0.8992, 0.3646, 0.8633], ["O", 0.931, 0.9287, 0.8623], ["Ti", 0.2191, 0.8946, 0.8886], ["O", 0.3058, 0.1433, 0.9568], ["Sc", 0.6898, 0.7748, 0.7297], ["O", 0.9835, 0.9851, 0.6536], ["Ti", 0.9977, 0.3152, 0.681], ["O", 0.7783, 0.9308, 0.9093], ["O", 0.3203, 0.6969, 0.6568], ["O", 0.302, 0.8134, 0.7021], ["O", 0.179, 0.4512, 0.8643], ["Sc", 0.0796, 0.0375, 0.7355], ["O", 0.7696, 0.9364, 0.809], ["Sc", 0.6944, 0.5111, 0.9336], ["O", 0.6177, 0.2214, 0.7396], ["O", 0.4921, 0.7179, 0.7113], ["O", 0.3606, 0.481, 0.7465], ["O", 0.4914, 0.0048, 0.9596], ["Ti", 0.1493, 0.6529, 0.6801], ["O", 0.7655, 0.389, 0.8062], ["Sc", 0.2726, 0.6262, 0.802], ["O", 0.0653, 0.4905, 0.8126], ["Ti", 0.0284, 0.3577, 0.8402], ["Ti", 0.3851, 0.9932, 0.8129], ["O", 0.523, 0.5418, 0.9558], ["O", 0.1199, 0.8841, 0.7502], ["O", 0.6611, 0.359, 0.657], ["Ti", 0.8502, 0.4957, 0.869], ["O", 0.5039, 0.4989, 0.6564], ["O", 0.6347, 0.7936, 0.8574], ["O", 0.4444, 0.5634, 0.8916], ["Ti", 0.8442, 0.0209, 0.9441], ["O", 0.4472, 0.1793, 0.827], ["O", 0.1534, 0.3056, 0.6551], ["Ti", 0.0707, 0.3431, 0.9404], ["O", 0.7145, 0.6327, 0.894], ["O", 0.0259, 0.1291, 0.7701], ["O", 0.3985, 0.0495, 0.7739], ["Ti", 0.4338, 0.2007, 0.7434], ["O", 0.3865, 0.9801, 0.91], ["Sc", 0.0272, 0.6598, 0.9338], ["O", 0.3731, 0.6937, 0.9631], ["O", 0.8106, 0.215, 0.7705], ["Ti", 0.3039, 0.6212, 0.8792], ["O", 0.0313, 0.1799, 0.9197], ["Ti", 0.8459, 0.0802, 0.7797], ["Ti", 0.4959, 0.8517, 0.6805], ["Sc", 0.9405, 0.7066, 0.7416], ["O", 0.0611, 0.1817, 0.7032], ["O", 0.1943, 0.7149, 0.8976], ["O", 0.8733, 0.2009, 0.6556], ["O", 0.8759, 0.193, 0.9602], ["Ti", 0.372, 0.8466, 0.9394], ["O", 0.9667, 0.6566, 0.8482], ["Ti", 0.5333, 0.4671, 0.8762], ["O", 0.1475, 0.823, 0.6563], ["O", 0.3725, 0.0573, 0.7162], ["O", 0.6638, 0.4004, 0.8594], ["O", 0.2816, 0.4306, 0.7998], ["Ti", 0.7182, 0.1426, 0.7298], ["O", 0.5831, 0.5174, 0.8245], ["Ti", 0.4103, 0.5959, 0.9329], ["O", 0.3036, 0.137, 0.6559], ["Ti", 0.2965, 0.1563, 0.8532], ["O", 0.6317, 0.3268, 0.9573], ["O", 0.4918, 0.712, 0.7955], ["O", 0.8048, 0.6528, 0.6557], ["O", 0.8967, 0.8563, 0.7213], ["O", 0.3766, 0.3406, 0.8588], ["Sc", 0.1341, 0.0715, 0.9281], ["O", 0.6027, 0.9999, 0.7046], ["Sc", 0.2911, 0.8789, 0.7461], ["O", 0.449, 0.9851, 0.6568], ["O", 0.1829, 0.331, 0.9652], ["Sc", 0.4968, 0.5328, 0.7877], ["O", 0.2494, 0.9481, 0.8485], ["O", 0.2268, 0.4933, 0.9212], ["O", 0.9816, 0.9887, 0.9608], ["Ti", 0.6584, 0.4716, 0.7411], ["O", 0.9515, 0.1824, 0.8229], ["Ti", 0.9709, 0.0113, 0.8276], ["O", 0.9779, 0.6453, 0.7829], ["O", 0.6936, 0.898, 0.9639], ["Sc", 0.9208, 0.4315, 0.7765], ["Ti", 0.5841, 0.8408, 0.8237], ["O", 0.8714, 0.2738, 0.7103], ["O", 0.2898, 0.6955, 0.7572], ["Ti", 0.1299, 0.1369, 0.6716], ["Ti", 0.1933, 0.3304, 0.767], ["O", 0.744, 0.9754, 0.7484], ["O", 0.996, 0.8806, 0.8073], ["O", 0.1658, 0.517, 0.7023], ["O", 0.7194, 0.6082, 0.7095], ["O", 0.8276, 0.4882, 0.7439], ["Ti", 0.05, 0.7545, 0.8141], ["O", 0.0259, 0.4897, 0.9575], ["O", 0.2011, 0.8043, 0.959], ["O", 0.4395, 0.7594, 0.9128], ["O", 0.0244, 0.4914, 0.6569], ["O", 0.264, 0.1063, 0.8932], ["Ti", 0.7678, 0.8127, 0.8821], ["Ti", 0.3166, 0.5977, 0.7281], ["O", 0.0936, 0.408, 0.7587], ["O", 0.8617, 0.6483, 0.9585], ["O", 0.1569, 0.1354, 0.8311], ["O", 0.5326, 0.3663, 0.7744], ["Ti", 0.6064, 0.3649, 0.8176], ["Sc", 0.4674, 0.1785, 0.9319], ["O", 0.1411, 0.9956, 0.6953], ["O", 0.2406, 0.8074, 0.8032], ["O", 0.6219, 0.8494, 0.6562]]}, "structure_after_r2scan": {"lattice_angstrom": [[9.567, 5.524, 0.0], [-9.567, 5.524, 0.0], [0.0, 0.0, 45.554]], "sites_fractional": [["Ga", 0.9982, 0.4972, 0.6159], ["Ga", 0.1627, 0.8314, 0.6148], ["Ga", 0.9936, 0.9967, 0.6129], ["Ga", 0.1644, 0.333, 0.6146], ["Ga", 0.3299, 0.6695, 0.6168], ["Ga", 0.3319, 0.1653, 0.6149], ["Ga", 0.4967, 0.4992, 0.6156], ["Ga", 0.6586, 0.8319, 0.6167], ["Ga", 0.4943, 0.9983, 0.6167], ["Ga", 0.6648, 0.3339, 0.6171], ["Ga", 0.8268, 0.6625, 0.6151], ["Ga", 0.8348, 0.1686, 0.6165], ["N", 0.1626, 0.6653, 0.6015], ["N", 0.3296, 0.9982, 0.6014], ["N", 0.1643, 0.1649, 0.6011], ["N", 0.3313, 0.5024, 0.6026], ["N", 0.4951, 0.8342, 0.6015], ["N", 0.4975, 0.332, 0.6017], ["N", 0.6623, 0.6677, 0.6017], ["N", 0.8265, 0.9983, 0.6021], ["N", 0.6643, 0.1657, 0.6037], ["N", 0.8322, 0.498, 0.6019], ["N", 0.995, 0.8296, 0.6012], ["N", 0.9991, 0.3335, 0.6008], ["Ga", 0.1663, 0.6662, 0.559], ["Ga", 0.3332, 0.9997, 0.5588], ["Ga", 0.167, 0.1668, 0.5585], ["Ga", 0.3334, 0.501, 0.5593], ["Ga", 0.4993, 0.8335, 0.5592], ["Ga", 0.5001, 0.3333, 0.5591], ["Ga", 0.6661, 0.6673, 0.5591], ["Ga", 0.8314, 0.9997, 0.5591], ["Ga", 0.6662, 0.1666, 0.5599], ["Ga", 0.8335, 0.4996, 0.5592], ["Ga", 0.9994, 0.8323, 0.5586], ["Ga", 0.9998, 0.3336, 0.5586], ["N", 0.0, 0.5, 0.5449], ["N", 0.1667, 0.8333, 0.5449], ["N", 0.0, 0.0, 0.5449], ["N", 0.1667, 0.3333, 0.5449], ["N", 0.3333, 0.6667, 0.5449], ["N", 0.3333, 0.1667, 0.5449], ["N", 0.5, 0.5, 0.5449], ["N", 0.6667, 0.8333, 0.5449], ["N", 0.5, 0.0, 0.5449], ["N", 0.6667, 0.3333, 0.5449], ["N", 0.8333, 0.6667, 0.5449], ["N", 0.8333, 0.1667, 0.5449], ["Ga", 0.0, 0.5, 0.5019], ["Ga", 0.1667, 0.8333, 0.5019], ["Ga", 0.0, 0.0, 0.5019], ["Ga", 0.1667, 0.3333, 0.5019], ["Ga", 0.3333, 0.6667, 0.5019], ["Ga", 0.3333, 0.1667, 0.5019], ["Ga", 0.5, 0.5, 0.5019], ["Ga", 0.6667, 0.8333, 0.5019], ["Ga", 0.5, 0.0, 0.5019], ["Ga", 0.6667, 0.3333, 0.5019], ["Ga", 0.8333, 0.6667, 0.5019], ["Ga", 0.8333, 0.1667, 0.5019], ["N", 0.1667, 0.6667, 0.4878], ["N", 0.3333, 1.0, 0.4878], ["N", 0.1667, 0.1667, 0.4878], ["N", 0.3333, 0.5, 0.4878], ["N", 0.5, 0.8333, 0.4878], ["N", 0.5, 0.3333, 0.4878], ["N", 0.6667, 0.6667, 0.4878], ["N", 0.8333, 1.0, 0.4878], ["N", 0.6667, 0.1667, 0.4878], ["N", 0.8333, 0.5, 0.4878], ["N", 0.0, 0.8333, 0.4878], ["N", 1.0, 0.3333, 0.4878], ["Ga", 0.1667, 0.6667, 0.4449], ["Ga", 0.3333, 1.0, 0.4449], ["Ga", 0.1667, 0.1667, 0.4449], ["Ga", 0.3333, 0.5, 0.4449], ["Ga", 0.5, 0.8333, 0.4449], ["Ga", 0.5, 0.3333, 0.4449], ["Ga", 0.6667, 0.6667, 0.4449], ["Ga", 0.8333, 1.0, 0.4449], ["Ga", 0.6667, 0.1667, 0.4449], ["Ga", 0.8333, 0.5, 0.4449], ["Ga", 0.0, 0.8333, 0.4449], ["Ga", 1.0, 0.3333, 0.4449], ["N", 0.0, 0.5, 0.4308], ["N", 0.1667, 0.8333, 0.4308], ["N", 0.0, 0.0, 0.4308], ["N", 0.1667, 0.3333, 0.4308], ["N", 0.3333, 0.6667, 0.4308], ["N", 0.3333, 0.1667, 0.4308], ["N", 0.5, 0.5, 0.4308], ["N", 0.6667, 0.8333, 0.4308], ["N", 0.5, 0.0, 0.4308], ["N", 0.6667, 0.3333, 0.4308], ["N", 0.8333, 0.6667, 0.4308], ["N", 0.8333, 0.1667, 0.4308], ["Ga", 0.0, 0.5, 0.3879], ["Ga", 0.1667, 0.8333, 0.3879], ["Ga", 0.0, 0.0, 0.3879], ["Ga", 0.1667, 0.3333, 0.3879], ["Ga", 0.3333, 0.6667, 0.3879], ["Ga", 0.3333, 0.1667, 0.3879], ["Ga", 0.5, 0.5, 0.3879], ["Ga", 0.6667, 0.8333, 0.3879], ["Ga", 0.5, 0.0, 0.3879], ["Ga", 0.6667, 0.3333, 0.3879], ["Ga", 0.8333, 0.6667, 0.3879], ["Ga", 0.8333, 0.1667, 0.3879], ["N", 0.1667, 0.6667, 0.3738], ["N", 0.3333, 1.0, 0.3738], ["N", 0.1667, 0.1667, 0.3738], ["N", 0.3333, 0.5, 0.3738], ["N", 0.5, 0.8333, 0.3738], ["N", 0.5, 0.3333, 0.3738], ["N", 0.6667, 0.6667, 0.3738], ["N", 0.8333, 1.0, 0.3738], ["N", 0.6667, 0.1667, 0.3738], ["N", 0.8333, 0.5, 0.3738], ["N", 0.0, 0.8333, 0.3738], ["N", 1.0, 0.3333, 0.3738], ["H", 0.3333, 1.0, 0.3514], ["H", 0.1667, 0.1667, 0.3514], ["H", 0.3333, 0.5, 0.3514], ["H", 0.5, 0.8333, 0.3514], ["H", 0.6667, 0.6667, 0.3514], ["H", 0.6667, 0.1667, 0.3514], ["H", 0.8333, 0.5, 0.3514], ["H", 0.0, 0.8333, 0.3514], ["H", 1.0, 0.3333, 0.3514], ["Ga", 0.0015, 0.498, 0.9988], ["Ga", 0.175, 0.8319, 0.9992], ["Ga", 0.0004, 0.9981, 0.0012], ["Ga", 0.1751, 0.3384, 0.0029], ["Ga", 0.336, 0.6674, 0.0036], ["Ga", 0.332, 0.1652, 0.9986], ["Ga", 0.5036, 0.5046, 0.9983], ["Ga", 0.6706, 0.838, 0.0013], ["Ga", 0.5037, 0.0003, 0.0002], ["Ga", 0.6652, 0.3318, 0.9982], ["Ga", 0.8406, 0.6673, 0.9991], ["Ga", 0.839, 0.1711, 0.0015], ["N", 0.1663, 0.664, 0.0148], ["N", 0.3362, 0.0015, 0.0137], ["N", 0.1684, 0.1666, 0.0138], ["N", 0.3417, 0.5036, 0.0156], ["N", 0.5037, 0.8363, 0.0154], ["N", 0.4984, 0.3342, 0.0127], ["N", 0.673, 0.6693, 0.0129], ["N", 0.8386, 0.0043, 0.0156], ["N", 0.6695, 0.1684, 0.0134], ["N", 0.8335, 0.4965, 0.0133], ["N", 0.0073, 0.8334, 0.0132], ["N", 0.0061, 0.3365, 0.0149], ["Ga", 0.1656, 0.666, 0.0572], ["Ga", 0.3334, 0.0002, 0.0566], ["Ga", 0.1672, 0.1663, 0.057], ["Ga", 0.3353, 0.5006, 0.0578], ["Ga", 0.501, 0.8345, 0.0576], ["Ga", 0.4996, 0.3336, 0.056], ["Ga", 0.6674, 0.6666, 0.0563], ["Ga", 0.8341, 0.0008, 0.0576], ["Ga", 0.6668, 0.1672, 0.0566], ["Ga", 0.8332, 0.4991, 0.0563], ["Ga", 0.001, 0.8328, 0.0566], ["Ga", 0.0006, 0.3344, 0.0573], ["N", 0.0, 0.5, 0.0711], ["N", 0.1667, 0.8333, 0.0711], ["N", 0.0, 0.0, 0.0711], ["N", 0.1667, 0.3333, 0.0711], ["N", 0.3333, 0.6667, 0.0711], ["N", 0.3333, 0.1667, 0.0711], ["N", 0.5, 0.5, 0.0711], ["N", 0.6667, 0.8333, 0.0711], ["N", 0.5, 0.0, 0.0711], ["N", 0.6667, 0.3333, 0.0711], ["N", 0.8333, 0.6667, 0.0711], ["N", 0.8333, 0.1667, 0.0711], ["Ga", 0.0, 0.5, 0.114], ["Ga", 0.1667, 0.8333, 0.114], ["Ga", 0.0, 0.0, 0.114], ["Ga", 0.1667, 0.3333, 0.114], ["Ga", 0.3333, 0.6667, 0.114], ["Ga", 0.3333, 0.1667, 0.114], ["Ga", 0.5, 0.5, 0.114], ["Ga", 0.6667, 0.8333, 0.114], ["Ga", 0.5, 0.0, 0.114], ["Ga", 0.6667, 0.3333, 0.114], ["Ga", 0.8333, 0.6667, 0.114], ["Ga", 0.8333, 0.1667, 0.114], ["N", 0.1667, 0.6667, 0.1281], ["N", 0.3333, 1.0, 0.1281], ["N", 0.1667, 0.1667, 0.1281], ["N", 0.3333, 0.5, 0.1281], ["N", 0.5, 0.8333, 0.1281], ["N", 0.5, 0.3333, 0.1281], ["N", 0.6667, 0.6667, 0.1281], ["N", 0.8333, 1.0, 0.1281], ["N", 0.6667, 0.1667, 0.1281], ["N", 0.8333, 0.5, 0.1281], ["N", 0.0, 0.8333, 0.1281], ["N", 1.0, 0.3333, 0.1281], ["Ga", 0.1667, 0.6667, 0.171], ["Ga", 0.3333, 1.0, 0.171], ["Ga", 0.1667, 0.1667, 0.171], ["Ga", 0.3333, 0.5, 0.171], ["Ga", 0.5, 0.8333, 0.171], ["Ga", 0.5, 0.3333, 0.171], ["Ga", 0.6667, 0.6667, 0.171], ["Ga", 0.8333, 1.0, 0.171], ["Ga", 0.6667, 0.1667, 0.171], ["Ga", 0.8333, 0.5, 0.171], ["Ga", 0.0, 0.8333, 0.171], ["Ga", 1.0, 0.3333, 0.171], ["N", 0.0, 0.5, 0.1851], ["N", 0.1667, 0.8333, 0.1851], ["N", 0.0, 0.0, 0.1851], ["N", 0.1667, 0.3333, 0.1851], ["N", 0.3333, 0.6667, 0.1851], ["N", 0.3333, 0.1667, 0.1851], ["N", 0.5, 0.5, 0.1851], ["N", 0.6667, 0.8333, 0.1851], ["N", 0.5, 0.0, 0.1851], ["N", 0.6667, 0.3333, 0.1851], ["N", 0.8333, 0.6667, 0.1851], ["N", 0.8333, 0.1667, 0.1851], ["Ga", 0.0, 0.5, 0.2281], ["Ga", 0.1667, 0.8333, 0.2281], ["Ga", 0.0, 0.0, 0.2281], ["Ga", 0.1667, 0.3333, 0.2281], ["Ga", 0.3333, 0.6667, 0.2281], ["Ga", 0.3333, 0.1667, 0.2281], ["Ga", 0.5, 0.5, 0.2281], ["Ga", 0.6667, 0.8333, 0.2281], ["Ga", 0.5, 0.0, 0.2281], ["Ga", 0.6667, 0.3333, 0.2281], ["Ga", 0.8333, 0.6667, 0.2281], ["Ga", 0.8333, 0.1667, 0.2281], ["N", 0.1667, 0.6667, 0.2421], ["N", 0.3333, 1.0, 0.2421], ["N", 0.1667, 0.1667, 0.2421], ["N", 0.3333, 0.5, 0.2421], ["N", 0.5, 0.8333, 0.2421], ["N", 0.5, 0.3333, 0.2421], ["N", 0.6667, 0.6667, 0.2421], ["N", 0.8333, 1.0, 0.2421], ["N", 0.6667, 0.1667, 0.2421], ["N", 0.8333, 0.5, 0.2421], ["N", 0.0, 0.8333, 0.2421], ["N", 1.0, 0.3333, 0.2421], ["H", 0.3333, 1.0, 0.2645], ["H", 0.1667, 0.1667, 0.2645], ["H", 0.3333, 0.5, 0.2645], ["H", 0.5, 0.8333, 0.2645], ["H", 0.6667, 0.6667, 0.2645], ["H", 0.6667, 0.1667, 0.2645], ["H", 0.8333, 0.5, 0.2645], ["H", 0.0, 0.8333, 0.2645], ["H", 1.0, 0.3333, 0.2645], ["Ti", 0.6439, 0.4914, 0.6749], ["O", 0.02, 0.6855, 0.703], ["O", 0.8591, 0.5282, 0.9078], ["O", 0.5397, 0.3569, 0.7143], ["Ti", 0.315, 0.9903, 0.6798], ["O", 0.2851, 0.206, 0.7482], ["O", 0.6767, 0.668, 0.7599], ["O", 0.5263, 0.3526, 0.9103], ["O", 0.5392, 0.9865, 0.8229], ["O", 0.3299, 0.6955, 0.847], ["O", 0.0799, 0.8741, 0.9131], ["Sc", 0.9684, 0.8139, 0.6792], ["O", 0.8971, 0.365, 0.8628], ["O", 0.8908, 0.8826, 0.8633], ["Ti", 0.223, 0.8966, 0.8893], ["O", 0.3064, 0.1408, 0.9575], ["Sc", 0.6927, 0.7975, 0.7272], ["O", 0.9923, 0.9897, 0.6537], ["Ti", 0.0049, 0.3186, 0.6806], ["O", 0.7746, 0.9577, 0.9078], ["O", 0.3224, 0.7001, 0.6564], ["O", 0.3023, 0.8218, 0.7012], ["O", 0.1743, 0.4363, 0.8617], ["Sc", 0.0911, 0.0437, 0.7353], ["O", 0.7753, 0.9363, 0.8102], ["Sc", 0.6892, 0.5094, 0.9358], ["O", 0.6247, 0.1965, 0.7428], ["O", 0.4821, 0.7139, 0.7113], ["O", 0.3918, 0.4885, 0.746], ["O", 0.4873, 0.9956, 0.9596], ["Ti", 0.1508, 0.6559, 0.6795], ["O", 0.7549, 0.3851, 0.8088], ["Sc", 0.2689, 0.629, 0.8038], ["O", 0.0596, 0.4778, 0.8091], ["Ti", 0.0245, 0.3535, 0.8393], ["Ti", 0.3881, 0.9991, 0.8134], ["O", 0.5085, 0.5282, 0.957], ["O", 0.1267, 0.887, 0.7505], ["O", 0.6712, 0.3639, 0.6567], ["Ti", 0.8526, 0.4992, 0.8682], ["O", 0.5102, 0.4976, 0.6558], ["O", 0.6021, 0.7872, 0.8597], ["O", 0.4051, 0.5212, 0.8972], ["Ti", 0.8438, 0.0224, 0.944], ["O", 0.439, 0.1827, 0.8261], ["O", 0.1587, 0.3075, 0.6547], ["Ti", 0.0583, 0.3458, 0.9402], ["O", 0.6837, 0.6339, 0.8996], ["O", 0.0463, 0.1447, 0.7695], ["O", 0.4027, 0.048, 0.7748], ["Ti", 0.4582, 0.2101, 0.7436], ["O", 0.3914, 0.9724, 0.91], ["Sc", 0.0229, 0.6609, 0.9338], ["O", 0.3586, 0.6807, 0.9636], ["O", 0.8461, 0.2357, 0.77], ["Ti", 0.2873, 0.6089, 0.881], ["O", 0.035, 0.1838, 0.9218], ["Ti", 0.8727, 0.0996, 0.782], ["Ti", 0.4967, 0.8425, 0.6806], ["Sc", 0.9447, 0.716, 0.7415], ["O", 0.073, 0.1861, 0.7032], ["O", 0.1885, 0.7166, 0.8995], ["O", 0.8789, 0.2023, 0.6555], ["O", 0.8722, 0.1909, 0.9609], ["Ti", 0.3653, 0.8339, 0.9389], ["O", 0.9768, 0.6603, 0.8481], ["Ti", 0.5268, 0.4613, 0.8812], ["O", 0.1496, 0.8239, 0.656], ["O", 0.3874, 0.0647, 0.7161], ["O", 0.6659, 0.4206, 0.8605], ["O", 0.2946, 0.4388, 0.7992], ["Ti", 0.7344, 0.1352, 0.7301], ["O", 0.6051, 0.5415, 0.8212], ["Ti", 0.3698, 0.5544, 0.9366], ["O", 0.3105, 0.1403, 0.6557], ["Ti", 0.298, 0.1601, 0.8561], ["O", 0.6308, 0.3225, 0.9582], ["O", 0.487, 0.724, 0.7984], ["O", 0.8117, 0.6568, 0.6555], ["O", 0.9048, 0.8634, 0.7206], ["O", 0.3966, 0.3505, 0.8553], ["Sc", 0.138, 0.0743, 0.9285], ["O", 0.6247, 0.9878, 0.7047], ["Sc", 0.2994, 0.8835, 0.7457], ["O", 0.4586, 0.9872, 0.6573], ["O", 0.2087, 0.3761, 0.9626], ["Sc", 0.5069, 0.557, 0.7875], ["O", 0.2538, 0.9575, 0.85], ["O", 0.1806, 0.4876, 0.9177], ["O", 0.9834, 0.99, 0.9605], ["Ti", 0.65, 0.499, 0.7403], ["O", 0.9489, 0.174, 0.8231], ["Ti", 0.959, 0.9985, 0.8327], ["O", 0.974, 0.6538, 0.7841], ["O", 0.6963, 0.8889, 0.9629], ["Sc", 0.8961, 0.4363, 0.7787], ["Ti", 0.5954, 0.8571, 0.8241], ["O", 0.8812, 0.277, 0.7101], ["O", 0.2931, 0.6994, 0.7579], ["Ti", 0.1412, 0.1416, 0.6715], ["Ti", 0.2248, 0.3378, 0.7655], ["O", 0.7599, 0.9865, 0.7511], ["O", 0.0163, 0.9041, 0.8095], ["O", 0.1718, 0.5229, 0.7005], ["O", 0.7069, 0.622, 0.7078], ["O", 0.8108, 0.4992, 0.7452], ["Ti", 0.0552, 0.7638, 0.8148], ["O", 0.0099, 0.4875, 0.9583], ["O", 0.1982, 0.8026, 0.9592], ["O", 0.4206, 0.7304, 0.9139], ["O", 0.0265, 0.4947, 0.6564], ["O", 0.2853, 0.1172, 0.896], ["Ti", 0.7334, 0.809, 0.8853], ["Ti", 0.3035, 0.5819, 0.7309], ["O", 0.1414, 0.425, 0.7513], ["O", 0.858, 0.6497, 0.9591], ["O", 0.1319, 0.1298, 0.8463], ["O", 0.5404, 0.378, 0.7739], ["Ti", 0.597, 0.3753, 0.8188], ["Sc", 0.4667, 0.1664, 0.933], ["O", 0.1511, 0.9989, 0.6954], ["O", 0.2405, 0.8107, 0.8048], ["O", 0.6197, 0.8358, 0.6561]]}, "definitions": "The barrier for holes is the channel's valence edge less the insulator's, and that for electrons is the insulator's conduction edge less the channel's. By our own rule, the glass's valence edge passes over one filled level for every 20 anions, which in oxides usually puts it 0.2 to 0.7 eV under the highest, and with nitrogen can put it further. Its conduction edge passes over up to as many empty levels that are spread over fewer than ten atoms.", "run_times": ["r²SCAN and HSE06 on the channel's crystal (4 atoms): 11 s on 16 vCPUs (Intel Xeon).", "melt, quench and vibrations of the glass with PET-MAD, 6 runs (114 atoms): 959 to 2,454 s each on 4 vCPUs (AMD EPYC, Intel Xeon).", "r²SCAN relaxation of the glass in the DFT code, 6 runs (114 atoms): 148 to 847 s each on 16 vCPUs (AMD EPYC).", "levels of the glass in the DFT code, once with HSE06 and twice with dielectric-dependent PBE0, 6 runs (114 atoms): 301 to 576 s each on 16 vCPUs (AMD EPYC, Intel Xeon).", "melt and quench of the insulator on the channel with PET-MAD, 10 runs (291 atoms): 641 to 2,564 s each on 16 vCPUs (AMD EPYC, Intel Xeon).", "r²SCAN relaxation of the stack in the DFT code, 10 runs (381 atoms): 397 to 714 s each on 16 vCPUs (AMD EPYC, Intel Xeon)."]}